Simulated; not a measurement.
{"title": "On fluorinated α-Al₂O₃(0001), with 10.2 F per nm², AlCl(CH₃)₂ hands one Cl to one Al atom, and leaves with one of the surface's halogen atoms", "sort": "barrier of a ligand exchange", "process": "A model of a step in thermal atomic layer etching. Materials and reagents are varied systematically, so this pair needn't be a known or workable etch.", "equation": "F* + AlCl(CH₃)₂ → Cl* + AlF(CH₃)₂", "notation": "A star marks what is bound to the surface. Each gas is the one written molecule, though some would condense or form dimers, as those of Al and Ga do strongly.", "surface": "fluorinated α-Al₂O₃(0001), with 10.2 F per nm². The reacting atom is one of the top Al atoms, chosen for its bonds to F. It starts with 2 O and 2 F as neighbours, of which 1 F is terminal. Only paths that hand the ligand to that atom were searched.", "series": [{"series": "On fluorides and fluorinated surfaces, AlCl(CH₃)₂ hands one Cl to a metal atom, and leaves with one of the surface's halogen atoms", "what_changes": "the surface", "here": "fluorinated α-Al₂O₃(0001), with 10.2 F per nm²"}, {"series": "On surfaces of Al₂O₃ that end in a halide, AlCl(CH₃)₂ hands one Cl to a metal atom, and leaves with one of the surface's halogen atoms", "what_changes": "the face or the site", "here": "fluorinated α-Al₂O₃(0001), with 10.2 F per nm²"}, {"series": "On fluorinated α-Al₂O₃(0001), with 10.2 F per nm², a reagent hands one Cl to one Al atom, and leaves with one of the surface's halogen atoms", "what_changes": "the reagent", "here": "AlCl(CH₃)₂"}, {"series": "On fluorinated α-Al₂O₃(0001), with 10.2 F per nm², a compound of Al hands one Cl to one Al atom, and leaves with one of the surface's halogen atoms", "what_changes": "the ligands that stay", "here": "AlCl(CH₃)₂"}, {"series": "On fluorinated α-Al₂O₃(0001), with 10.2 F per nm², Al(CH₃)₂L hands one L to one Al atom, and leaves with one of the surface's halogen atoms", "what_changes": "the ligand L", "here": "Cl"}, {"series": "On fluorinated α-Al₂O₃(0001), with 10.2 F per nm², AlCl(CH₃)₂ hands one Cl after another to one Al atom", "what_changes": "the number that the atom has already", "here": 0}], "method": {"slab": "The slab was cut from the bulk crystal, with 4 Al–O₃–Al layers, of which the lowest is held. Some of the top layer's O were each exchanged for two F, at places that were sought with the learned potential PET-MAD and ranked in r²SCAN+rVV10. Its back has the same ending, which is held too. For this record DFT relaxed all but the 42 held atoms of the slab's 154 (Al₅₆O₇₀F₂₈), in a periodic cell of 12.58 by 12.58 Å at 120° (1.37 nm²) that is 30 Å high.", "dft": "Plane-wave PAW DFT, with a cutoff of 570 eV (around which the plane waves fade out), the Γ point alone, Gaussian smearing of 0.02 eV and a dipole correction. Each gas is one molecule in a box, at the same cutoff. Structures were converged on r²SCAN+rVV10's own forces, to 0.03 eV/Å unless a doubt says otherwise, by our optimiser, in which a learned potential only chooses the next point. Each energy is then a single point with a search for lower electronic states, magnetic ones included. The values in HSE06-D3(BJ), rev-vdW-DF2, RPBE and ωB97M-V are such single points on r²SCAN+rVV10's structures, and not those methods' own minima or saddles. RPBE has no dispersion term, so can put a state that dispersion binds, as it does a large adsorbed molecule, far too high.", "search": "Paths were searched with the potential PET-MAD (PET-MAD-S 1.6, learned from r²SCAN without spin), with D3(BJ) added. From 15 choices of reacting atoms it relaxed 224 poses with the bonds half made, tried to climb from 41 of them to saddles, and drove the bonds from 20 other starts, and found 26 paths, repeats included. The choices were of these sorts: Al goes to a terminal F of the same Al atom; Al goes to a terminal F that isn't bonded to that Al atom; Al goes to a bridging F of the same Al atom; Al goes to a bridging F that isn't bonded to that Al atom. 5 of the lowest paths were then tried in DFT. The record gives one that runs downhill from the gas if there is one, and otherwise the lowest, preferring those without side reactions. Each saddle has a negative curvature in DFT, and was followed down on both sides. A lower path, or another reaction altogether, may exist. Any barrier between the gas and the path's start wasn't searched for in DFT. Where a path's products lie above its saddle, it was ranked mostly by their energy in the potential. The potential also searched for deeper bound states, from about 30 starts in which the ligand had already passed. In r²SCAN+rVV10, none had a rise to the products over 0.1 eV above the path's largest.", "zero_point_terms": "They are harmonic, from the vibrations of 15 atoms at and around the reacting bonds, with all the others held.", "warnings": "The optimiser's points go through the program's interface for dynamics, which can warn of a trajectory's energy whenever the search jumps to an unrelated structure. A real change of electronic state at a given structure shows against its single point, and is then listed as a doubt."}, "known_errors": ["This sort missed our check against the temperatures at which chlorosilanes begin to exchange Cl for F on fluoride powders, which tests only an order. Over 14 cases, the path's highest point over the free reagent in r²SCAN+rVV10 put 16 of 22 like pairs (73%) in the measured order, where the mark was 75% and chance gives 50%. No other reagent or sort of surface was tested. Si(CH₃)₄, which doesn't react, lay above SiCl₄ on 5 of the 5 fluorides that have both values, where the mark was 5 of 6. No single step's measured barrier was found.", "A search with twice the effort and another seed led DFT to a highest saddle or a product over 0.1 eV lower in 8 of 28 repeated cases (by up to 1.19 eV), and to another sort of outcome in 3. On bare oxides alone, it found a lower one in 4 of 7. A finer k-mesh changed 14 cases' energies by 0.003 eV on average (0.4% of their mean size), and by at most 0.01.", "Molecules and crystals passed our check of the changes between like cases, against measured or tabulated enthalpies, which include the vibrations that these energies lack. r²SCAN+rVV10's mean errors, with their shares of the enthalpies' mean size, were 0.17 eV (5%) for 19 sublimations of halides, 0.10 eV (9%) for 13 gaseous dimers and adducts, 0.31 eV (33%) for 9 gas reactions that each exchange two to four F for Cl (half of it from InF₃ alone) and 0.33 eV (35%) for 4 reactions that form gaseous acetylacetonates. In the first two groups its values mostly lie above the enthalpies. On r²SCAN+rVV10's structures the four shares were 4, 8, 50 and 52% in HSE06-D3(BJ); 11, 10, 39 and 46% in rev-vdW-DF2; 43, 42, 41 and 53% in RPBE; 4, 5, 35 and 24% in ωB97M-V.", "Energies are electronic ones, extrapolated to no smearing, with no zero-point, thermal or entropy terms and no spin–orbit coupling. They hold for this slab and coverage, and the slab's size wasn't varied for this case."], "reacting_bonds": {"site_and_mechanism": "Al goes to a terminal F of the same Al atom", "bonds_to_form": ["Cl156–Al144", "Al155–F153"], "bonds_to_break": ["Al155–Cl156"], "bonds_free_to_break_or_stay": ["F153–Al144"]}, "outcome": "One saddle was found on the path. The step's largest rise is from the path's end to the products apart.", "values": [{"quantity": "barrier", "definition": "The energy of the saddle less that of the path's start.", "eV": {"r²SCAN+rVV10": 0.12, "HSE06-D3(BJ)": 0.15, "rev-vdW-DF2": 0.14, "RPBE": 0.22, "ωB97M-V": 0.09}, "agreement": "The slab's 4 methods with dispersion span 0.06 eV, or 50% of r²SCAN+rVV10's value.", "zero_point_term_to_add_eV": {"r²SCAN+rVV10": 0.0}}, {"quantity": "saddle's energy from the gas", "definition": "The energy of the saddle less that of the reactants apart. It's negative where the saddle lies below the gas's level.", "eV": {"r²SCAN+rVV10": -1.65, "HSE06-D3(BJ)": -1.63, "rev-vdW-DF2": -1.41, "RPBE": -0.54, "ωB97M-V": -1.66}, "agreement": "The slab's 4 methods with dispersion agree on the sign, and span 0.25 eV, or 15% of r²SCAN+rVV10's value. RPBE, without dispersion, has the same sign as r²SCAN+rVV10.", "zero_point_term_to_add_eV": {"r²SCAN+rVV10": 0.04}}, {"quantity": "reverse barrier", "definition": "The energy of the saddle less that of the path's end.", "eV": {"r²SCAN+rVV10": 0.38, "HSE06-D3(BJ)": 0.37, "rev-vdW-DF2": 0.3, "RPBE": 0.24, "ωB97M-V": 0.35}, "agreement": "The slab's 4 methods with dispersion span 0.08 eV, or 21% of r²SCAN+rVV10's value.", "zero_point_term_to_add_eV": {"r²SCAN+rVV10": -0.01}}, {"quantity": "largest rise", "definition": "Each method's own largest rise from one state to a later one, between the reactants and the products, among the states that it calculated. In r²SCAN+rVV10 it's from the path's end to the products apart.", "eV": {"r²SCAN+rVV10": 2.02, "HSE06-D3(BJ)": 1.94, "rev-vdW-DF2": 1.68, "RPBE": 0.82, "ωB97M-V": 1.97}, "agreement": "The slab's 4 methods with dispersion span 0.34 eV, or 17% of r²SCAN+rVV10's value.", "zero_point_term_to_add_eV": {"r²SCAN+rVV10": -0.06}}, {"quantity": "adsorption energy", "definition": "The energy of the path's start less that of the reactants apart. It's negative where the gas binds. That state is a chemically bound adduct, with Al155–F153 formed. Only places near the reacting sites were searched.", "eV": {"r²SCAN+rVV10": -1.77, "HSE06-D3(BJ)": -1.78, "rev-vdW-DF2": -1.55, "RPBE": -0.76, "ωB97M-V": -1.75}, "agreement": "The slab's 4 methods with dispersion agree on the sign, and span 0.23 eV, or 13% of r²SCAN+rVV10's value. RPBE, without dispersion, has the same sign as r²SCAN+rVV10.", "zero_point_term_to_add_eV": {"r²SCAN+rVV10": 0.04}}, {"quantity": "reaction energy", "definition": "The energy of the products apart less that of the reactants apart. It's negative where the step releases energy. The surface after was relaxed from this path's end, and may not be in its lowest form.", "eV": {"r²SCAN+rVV10": -0.02, "HSE06-D3(BJ)": -0.06, "rev-vdW-DF2": -0.04, "RPBE": 0.04, "ωB97M-V": -0.04}, "agreement": "The slab's 4 methods with dispersion agree on the sign, and span 0.04 eV.", "zero_point_term_to_add_eV": {"r²SCAN+rVV10": -0.01}}, {"quantity": "reaction energy before anything leaves", "definition": "The energy of the path's end less that of the reactants apart.", "eV": {"r²SCAN+rVV10": -2.04, "HSE06-D3(BJ)": -2.0, "rev-vdW-DF2": -1.71, "RPBE": -0.78, "ωB97M-V": -2.01}, "agreement": "The slab's 4 methods with dispersion agree on the sign, and span 0.33 eV, or 16% of r²SCAN+rVV10's value. RPBE, without dispersion, has the same sign as r²SCAN+rVV10.", "zero_point_term_to_add_eV": {"r²SCAN+rVV10": 0.05}}, {"quantity": "desorption energy of what leaves", "definition": "The energy of the products apart less that of the path's end. It includes the surface's relaxation afterwards, and no barrier to it was searched for.", "eV": {"r²SCAN+rVV10": 2.02, "HSE06-D3(BJ)": 1.94, "rev-vdW-DF2": 1.68, "RPBE": 0.82, "ωB97M-V": 1.97}, "agreement": "The slab's 4 methods with dispersion agree on the sign, and span 0.34 eV, or 17% of r²SCAN+rVV10's value. RPBE, without dispersion, has the same sign as r²SCAN+rVV10.", "zero_point_term_to_add_eV": {"r²SCAN+rVV10": -0.06}}], "rate_constants": {"about": "log₁₀ of rates in s⁻¹ over one saddle at one site, by harmonic transition-state theory. Each takes its method's energies, and r²SCAN+rVV10's quantum vibrations of the atoms that the zero-point terms cover, with those under 50 cm⁻¹ raised to that. The spread is that of the methods with dispersion. It isn't the whole error, since tunnelling, other paths, anharmonic motion and the other atoms' entropy are left out. None is given where a barrier is too low for the theory, or from a molecule that the method binds by under 3kT. They haven't been checked against measurements, and aren't rates of growth or etching.", "tables": [{"of": "From the path's start over the saddle. The molecule can desorb instead, so this doesn't rank gases by how readily they react. The products lie above this saddle, so the whole step can be far slower.", "rates": [{"celsius": 150, "log10_per_second": {"r²SCAN+rVV10": 10.8, "HSE06-D3(BJ)": 10.4, "rev-vdW-DF2": 10.6, "RPBE": 9.6, "ωB97M-V": 11.1}, "spread_in_decades": 0.7}, {"celsius": 250, "log10_per_second": {"r²SCAN+rVV10": 11.1, "HSE06-D3(BJ)": 10.8, "rev-vdW-DF2": 10.9, "RPBE": 10.1, "ωB97M-V": 11.3}, "spread_in_decades": 0.5}, {"celsius": 350, "log10_per_second": {"r²SCAN+rVV10": 11.3, "HSE06-D3(BJ)": 11.0, "rev-vdW-DF2": 11.1, "RPBE": 10.5, "ωB97M-V": 11.5}, "spread_in_decades": 0.5}]}, {"of": "Backwards from the path's end over the saddle. The molecule can desorb instead, so this doesn't rank gases by how readily they react.", "rates": [{"celsius": 150, "log10_per_second": {"r²SCAN+rVV10": 8.2, "HSE06-D3(BJ)": 8.3, "rev-vdW-DF2": 9.1, "RPBE": 10.0, "ωB97M-V": 8.6}, "spread_in_decades": 0.9}, {"celsius": 250, "log10_per_second": {"r²SCAN+rVV10": 9.1, "HSE06-D3(BJ)": 9.2, "rev-vdW-DF2": 9.8, "RPBE": 10.5, "ωB97M-V": 9.4}, "spread_in_decades": 0.7}, {"celsius": 350, "log10_per_second": {"r²SCAN+rVV10": 9.7, "HSE06-D3(BJ)": 9.8, "rev-vdW-DF2": 10.3, "RPBE": 10.9, "ωB97M-V": 9.9}, "spread_in_decades": 0.6}]}]}, "notes": ["The potential also found a route to the products apart with no saddle, whose top it puts at -0.1 eV, so the gas may be able to leave without crossing this one.", "The bond Al155–F153 is already made at the path's start, so the reagent is chemically bound there, and any barrier to that bond's forming is unknown."], "states": {"about": "All of these are r²SCAN+rVV10's, unless a key names another method. An atom's number is its place in the cell, and a bonded neighbour is any atom within about 1.3 times the sum of the covalent radii, which at a saddle can be a mere contact. Energies count from the surface before the step, with any arriving gas far away. An imaginary wavenumber is from DFT's curvature along a direction that the optimiser's model gave, so its size is a lower limit. A slab's gap and edges are those of the whole thin slab at its k-points, surface states and underside included, so they aren't the material's own. Where a molecule has no bound empty level, its LUMO is a state of its box. The dipole is the whole cell's, and is positive where its positive end is on top. A bond is called parted once it's over a fifth longer than at first, so its atoms can still be bonded neighbours.", "in_order": [{"state": "the surface before the step", "is": "a minimum", "lengths_Å": {"F153–Al144": 1.63}, "bonded_neighbours_Å": {"Al144": "F153 1.63, F137 1.87, O130 1.75, O125 1.75", "F153": "Al144 1.63"}, "bader_charges_e": {"Al144": 2.6, "F153": -0.86}, "gap_eV": {"r²SCAN+rVV10": 6.53, "HSE06-D3(BJ)": 7.62}, "band_edges_from_the_vacuum_eV": {"r²SCAN+rVV10": {"highest_filled": -10.26, "lowest_empty": -3.73}, "HSE06-D3(BJ)": {"highest_filled": -11.18, "lowest_empty": -3.56}}, "dipole_e_Å": -0.01}, {"state": "the arriving gas", "is": "a molecule of AlC₂H₆Cl", "lengths_Å": {"Al155–Cl156": 2.11}, "bonded_neighbours_Å": {"Al155": "C161 1.94, C157 1.94, Cl156 2.11", "Cl156": "Al155 2.11"}, "bader_charges_e": {"Al155": 2.36, "Cl156": -0.85}, "homo_lumo_gap_eV": {"r²SCAN+rVV10": 5.82, "HSE06-D3(BJ)": 6.49}}, {"state": "the path's start", "is": "a minimum", "energy_eV": -1.77, "lengths_Å": {"Cl156–Al144": 2.21, "Al155–F153": 1.82, "Al155–Cl156": 2.45, "F153–Al144": 1.8}, "bonded_neighbours_Å": {"Al144": "O125 1.76, O130 1.76, F153 1.80, F137 2.18, Cl156 2.21", "F153": "Al144 1.80, Al155 1.82", "Al155": "F153 1.82, C161 1.92, C157 1.93, Cl156 2.45", "Cl156": "Al144 2.21, Al155 2.45"}, "bader_charges_e": {"Al144": 2.58, "F153": -0.92, "Al155": 2.41, "Cl156": -0.83, "sum over the atoms from the gas": 0.1}, "gap_eV": {"r²SCAN+rVV10": 4.5, "HSE06-D3(BJ)": 5.32}, "dipole_e_Å": 0.73}, {"state": "the saddle", "is": "a saddle", "energy_eV": -1.65, "lengths_Å": {"Cl156–Al144": 2.14, "Al155–F153": 1.77, "Al155–Cl156": 3.01, "F153–Al144": 1.82}, "angles_deg": {"Al155–Cl156–Al144": 76, "F153–Al144–Cl156": 89, "Cl156–Al155–F153": 65, "Al144–F153–Al155": 130}, "imaginary_wavenumber_per_cm": 84, "bonded_neighbours_Å": {"Al144": "O125 1.77, O130 1.77, F153 1.82, F137 2.24, Cl156 2.14", "F153": "Al155 1.77, Al144 1.82", "Al155": "F153 1.77, C161 1.92, C157 1.92", "Cl156": "Al144 2.14"}, "bader_charges_e": {"Al144": 2.58, "F153": -0.93, "Al155": 2.4, "Cl156": -0.81}, "gap_eV": {"r²SCAN+rVV10": 4.81, "HSE06-D3(BJ)": 5.63}, "dipole_e_Å": 0.84, "other_bonds_since_the_reactants": "F137–Al144 parted"}, {"state": "the path's end", "is": "a minimum", "energy_eV": -2.04, "lengths_Å": {"Cl156–Al144": 2.11, "Al155–F153": 1.82, "Al155–Cl156": 4.08, "F153–Al144": 1.8}, "bonded_neighbours_Å": {"Al144": "O130 1.78, O125 1.78, F153 1.80, Cl156 2.11", "F153": "Al144 1.80, Al155 1.82", "Al155": "F153 1.82, F151 1.92, C157 1.92, C161 1.93", "Cl156": "Al144 2.11"}, "bader_charges_e": {"Al144": 2.57, "F153": -0.93, "Al155": 2.45, "Cl156": -0.81}, "gap_eV": {"r²SCAN+rVV10": 4.5, "HSE06-D3(BJ)": 5.34}, "dipole_e_Å": 0.69, "other_bonds_since_the_reactants": "F151–Al155 formed, and F137–Al144 parted"}, {"state": "the surface after the step", "is": "a minimum", "lengths_Å": {"Cl156–Al144": 2.06}, "bonded_neighbours_Å": {"Al144": "O130 1.75, O125 1.75, F137 1.88, Cl156 2.06", "Cl156": "Al144 2.06"}, "bader_charges_e": {"Al144": 2.56, "Cl156": -0.81}, "gap_eV": {"r²SCAN+rVV10": 5.87, "HSE06-D3(BJ)": 6.73}, "band_edges_from_the_vacuum_eV": {"r²SCAN+rVV10": {"highest_filled": -9.48, "lowest_empty": -3.61}, "HSE06-D3(BJ)": {"highest_filled": -10.16, "lowest_empty": -3.43}}, "dipole_e_Å": 0.08}, {"state": "the leaving gas", "is": "a molecule of AlC₂H₆F", "lengths_Å": {"Al155–F153": 1.66}, "bonded_neighbours_Å": {"F153": "Al155 1.66", "Al155": "F153 1.66, C161 1.94, C157 1.94"}, "bader_charges_e": {"F153": -0.89, "Al155": 2.41}, "homo_lumo_gap_eV": {"r²SCAN+rVV10": 6.15, "HSE06-D3(BJ)": 6.69}}]}, "structures": {"about": "Positions in Å of the reacting groups and the atoms that hold them, with the vacuum along +z. The minima and saddles are r²SCAN+rVV10's. The slab is periodic in its plane, so two bonded atoms may be printed a cell apart.", "the path's start": "O125 6.87 0.42 14.75; O130 4.07 -0.02 14.76; F137 5.07 2.59 14.70; Al144 5.40 0.67 15.68; F151 6.24 -3.51 17.12; F153 5.56 -0.67 16.87; Al155 5.50 -0.15 18.62; Cl156 5.25 1.99 17.45; C157 3.77 -0.57 19.37; H158 3.65 -1.65 19.48; H159 3.65 -0.12 20.36; H160 2.94 -0.23 18.75; C161 7.27 -0.17 19.37; H162 7.59 -1.20 19.56; H163 8.02 0.28 18.73; H164 7.30 0.35 20.33", "the saddle": "O125 6.86 0.41 14.75; O130 4.07 -0.03 14.76; F137 5.07 2.61 14.71; Al144 5.40 0.64 15.71; F151 6.21 -3.41 17.11; F153 5.59 -0.85 16.76; Al155 5.70 -0.99 18.52; Cl156 5.26 1.81 17.50; C157 4.00 -1.42 19.30; H158 3.66 -2.41 18.99; H159 4.06 -1.42 20.40; H160 3.21 -0.72 19.02; C161 7.49 -0.84 19.19; H162 8.11 -1.68 18.85; H163 8.00 0.07 18.88; H164 7.49 -0.87 20.28", "the path's end": "O125 6.86 0.39 14.78; O130 4.08 -0.05 14.79; F137 5.08 2.67 14.65; Al144 5.42 0.54 15.82; F151 6.23 -3.41 17.08; F153 5.59 -0.91 16.87; Al155 5.88 -1.98 18.31; Cl156 5.22 1.93 17.38; C157 4.20 -2.46 19.12; H158 3.57 -3.09 18.48; H159 4.36 -3.01 20.05; H160 3.60 -1.58 19.36; C161 7.59 -1.57 19.10; H162 8.44 -1.98 18.55; H163 7.76 -0.49 19.16; H164 7.64 -1.96 20.12"}, "run_times": ["search for a molecule's low forms with the learned potential OrbMol-v2, 2 runs (10 atoms): 18 to 21 s each on 8 vCPUs (AMD EPYC).", "search for the step's paths with the learned potential PET-MAD and D3(BJ) (164 atoms): 10,760 s on 16 vCPUs (AMD EPYC).", "r²SCAN+rVV10 relaxation, with the learned potential PET-MAD choosing the steps, 9 runs (154 to 164 atoms): 76 to 509 s each on 16 vCPUs (AMD EPYC, Intel Xeon).", "r²SCAN+rVV10 single point, with a search for lower electronic states, 11 runs (154 to 164 atoms): 65 to 215 s each on 16 vCPUs (AMD EPYC, Intel Xeon).", "r²SCAN+rVV10 relaxation of a molecule in the DFT code, with the learned potential PET-MAD choosing the steps, 3 runs (10 atoms): 19 to 24 s each on 8 vCPUs (AMD EPYC).", "r²SCAN+rVV10 single point of a molecule in the DFT code, with a search for lower electronic states, 5 runs (10 atoms): 26 to 54 s each on 8 vCPUs (AMD EPYC).", "r²SCAN+rVV10 search for saddles and their ends in the DFT code, with the learned potential PET-MAD choosing the steps (164 atoms): 2,101 s on 16 vCPUs (Intel Xeon).", "rev-vdW-DF2 single point of a molecule in the DFT code, with a search for lower electronic states, 4 runs (10 atoms): 17 to 37 s each on 8 vCPUs (AMD EPYC).", "RPBE single point of a molecule in the DFT code, with a search for lower electronic states, 4 runs (10 atoms): 11 to 16 s each on 8 vCPUs (AMD EPYC).", "HSE06-D3(BJ) single point of a molecule in the DFT code, with a search for lower electronic states, 4 runs (10 atoms): 25 to 37 s each on 8 vCPUs (AMD EPYC).", "ωB97M-V single point of a molecule in the DFT code, with a search for lower electronic states, 2 runs (10 atoms): 50 to 83 s each on 8 vCPUs (AMD EPYC).", "rev-vdW-DF2 single point, with a search for lower electronic states, 2 runs (154 atoms): 49 to 64 s each on 16 vCPUs (AMD EPYC).", "RPBE single point, with a search for lower electronic states, 2 runs (154 atoms): 32 to 48 s each on 16 vCPUs (AMD EPYC).", "HSE06-D3(BJ) single point, with a search for lower electronic states, 2 runs (154 atoms): 13 to 18 s each on one H200.", "ωB97M-V single point, with a search for lower electronic states, 2 runs (154 atoms): 26 to 31 s each on one H200.", "rev-vdW-DF2 single points on 4 structures in the DFT code, with a search for lower electronic states (164 atoms): 193 s on 16 vCPUs (AMD EPYC).", "RPBE single points on 4 structures in the DFT code, with a search for lower electronic states (164 atoms): 327 s on 16 vCPUs (Intel Xeon).", "HSE06-D3(BJ) single points on 4 structures in the DFT code, with a search for lower electronic states (164 atoms): 54 s on one H200.", "ωB97M-V single points on 4 structures in the DFT code, with a search for lower electronic states (164 atoms): 117 s on one H200.", "r²SCAN+rVV10 force constants by finite differences in the DFT code, 5 runs (154 to 164 atoms): 245 to 1,924 s each on 16 vCPUs (AMD EPYC, Intel Xeon).", "r²SCAN+rVV10 force constants by finite differences in the DFT code, 2 runs (10 atoms): 241 to 285 s each on 8 vCPUs (AMD EPYC).", "search for bound states with the learned potential PET-MAD and D3(BJ) (164 atoms): 962 s on 16 vCPUs (AMD EPYC).", "search for low forms with the learned potential PET-MAD and D3(BJ) (154 atoms): 2,393 s on 16 vCPUs (AMD EPYC).", "r²SCAN+rVV10 relaxation of a molecule in the DFT code, with the learned potential OrbMol-v2 choosing the steps, 2 runs (10 atoms): 19 to 28 s each on 16 vCPUs (AMD EPYC).", "a run of the DFT code that needed more memory, 2 runs (10 atoms): 33 to 49 s each on 8 vCPUs (AMD EPYC).", "ωB97M-V single point of a molecule in the DFT code, with a search for lower electronic states, 2 runs (10 atoms): 17 to 19 s each on one H200."]}